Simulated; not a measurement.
{"step": "Ti(N(CH3)2)2Cl2* → Ti(CH3NCH2)(N(CH3)2)Cl2* + H*", "covered_by": "H*, 24 in the cell, or 17.1 a nm²", "face": "Al₃Ti(110)", "about": "Part of a network of reactions for the thermal atomic layer deposition of Al3Ti on itself. The slab was cut from the crystal at rev-vdW-DF2's lattice (a = 3.833, c = 8.610 Å), and is 8.1 Å thick, with its lowest 57% of atoms held and Al outermost. In rev-vdW-DF2 it had the lowest surface energy of 23 endings of 9 low-index faces that aren't polar, each in its smallest cell, at chemical potentials midway between those of the film's equilibria with its two neighbouring solids. In rev-vdW-DF2's tests of this slab with Cl, CO and an adatom, a finer k-mesh than the energies' moved an energy of adsorption by up to 0.03 eV (1.9%), a wider cell (where the site was the same) by 0.007 eV (0.5%), and more held layers by 0.07 eV (4.5%), where the percentages are of those energies' mean size.", "method": "Plane-wave PAW DFT in our DFT code. rev-vdW-DF2 made the structures and vibrations, from starts that learned potentials proposed, and r²SCAN+rVV10, optB88-vdW and RPBE are single points on those structures. optB88-vdW is close kin to rev-vdW-DF2, so their agreement shows little. RPBE has no dispersion, so it binds large fragments too weakly, to the slab and to each other. A star marks what is adsorbed. Energies are electronic, with no zero-point energy unless they say so. PET-MAD ran with D3 dispersion. The slab is Al66Ti18, with its lowest 48 atoms held, in a cell of 1.40 nm² by 27.5 Å, with a dipole correction. Its k-mesh is 2×2 shifted for structures and 3×3 shifted for energies, which are extrapolated from a Gaussian smearing of 0.2 eV. Each energy had a search for lower electronic states. rev-vdW-DF2's also tested for a magnet, and the other methods have spin only where it found one. In a bond or a structure the slab's atoms are marked (s) and the layer's (l), and z is from the slab's highest atom under the layer alone. Atoms count as bonded within 1.22 times the sum of their covalent radii plus 0.1 Å, and hollows of different stacking aren't told apart. Wavenumbers are with the slab held still, so by the reduced mass the stretch of a bond to one of its atoms is too low, by up to about half where that atom is much the lighter. The layer is held still too, so the stretch of a heavy atom's bond to one of its light atoms can be several times too low. The layer's copies are spectators, and whatever the equation names is added to them. Every structure has that same count, which stay whole on the slab but are arranged anew, and its energy is taken against the layer alone, as its own search arranged it, which needn't be the lowest way. What is added can squeeze the spectators into the rest of a small cell, which can cost more than on a wide face at this coverage. Only a metal atom that is added, bare or in a complex, may bond to spectators, and not if one of its ligands is their like. Any other bond to one counts as another species, and so as another step. Whether such a layer would form, or last at a process's temperature, isn't tested here. Each reactant and product is at its lowest found, in a cell of its own with the whole layer. But Ti(N(CH3)2)2Cl2* was sought by landing the free molecule, so a lower form may lie behind a barrier. A path may pass through such a form, and the values still count from the given one.", "the_layer_alone_in_rev-vdW-DF2": {"copies_by_their_bonds": {"H to 2 Al": 11, "H to 1 Al and 1 Ti": 8, "H to 2 Al and 1 Ti": 5}}, "search": "The learned potential PET-MAD began 18 scans and 40 guesses with the bonds half made, tried tops in 80 further arrangements of the spectators, and refined the lowest. Another search began from a low pose of Ti(N(CH3)2)2Cl2* that DFT had relaxed, and DFT also tried pulling that apart. DFT tried only the lowest few paths, and a lower one may exist. Moves between sites, of the spectators too, are taken to be faster than the step.", "known_errors": ["Against 15 barriers of small molecules on Ru, Rh, Ir and NiAl, derived from measurements (three are those of functionals that match molecular beams, one of them RPBE), the mean absolute error was 0.41 eV (46% of the mean size) in rev-vdW-DF2, 0.50 (55%) in r²SCAN+rVV10, 0.35 (39%) in optB88-vdW and 0.16 (18%) in RPBE. On average rev-vdW-DF2 put the 7 from the gas 0.56 eV (77%) too low, the 5 splittings on the surface 0.29 eV (31%) too low and the 3 recombinations 0.28 eV (22%) too high. In rev-vdW-DF2, 29 differences between them of over 0.2 eV (0.87 on average) were 58% off, and 86% had the right sign. So rev-vdW-DF2 missed our pass mark (0.2 eV and 25%, with differences under 50% off and 85% right in sign). RPBE met it. Trends between faces are barely tested. No measured case had a halogen, a precursor or a large ligand, or was on Mo or a silicide.", "In all 26 whole reactions that were checked against tabulated enthalpies (of metal halides, carbonyls and RuO₄), all four methods put the way from the gaseous precursor to the film too far uphill, by a mean 1.6 to 1.9 eV a molecule (47% to 57% of the mean size). Their spread doesn't show this error, and how it's shared among the steps is unknown.", "That check is of clean faces. Among spectators only two values were checked, water's binding among O on Ru and CO's barrier to burning among O on Rh (with 0.44 of a layer, against the measured 0.5), and the mean absolute error was 0.18 eV (20% of the mean size) in rev-vdW-DF2, 0.33 (37%) in r²SCAN+rVV10, 0.18 (21%) in optB88-vdW and 0.27 (30%) in RPBE. These are too few for a pass.", "A lower arrangement may exist. A fragment that is no step's reactant has seldom had such a start.", "Of 161 random states and tops on covered faces, a search twice as long from another seed found one lower by over 0.1 eV for 29 (18%), by 1.12 eV at most, and only a higher one for 25. It found one for 1 of the 2 that had none.", "In 14 random cases with no spin in the narrower cells, VASP's r²SCAN+rVV10 gave the saddles' heights over their two ends within 0.008 eV of this program's on average (1.0% of their mean size), and 0.04 eV at worst."], "outcome": "The top is a saddle that was converged on DFT's forces, with a negative curvature along its mode. DFT relaxations from its two sides gave the structures before and after it. Those could stop at 0.05 eV/Å, so either may be a shelf and no true minimum.", "top_above_the_reactants_eV": {"covered": {"rev-vdW-DF2": 1.26, "r²SCAN+rVV10": 1.37, "optB88-vdW": 1.32, "RPBE": 1.37, "range": "0.11 eV, 8% of their mean size (0.11 eV without RPBE)"}, "clean": {"rev-vdW-DF2": 1.61, "r²SCAN+rVV10": 1.68, "optB88-vdW": 1.67, "RPBE": 1.71}}, "top_above_the_free_molecule_eV": {"covered": {"rev-vdW-DF2": -0.07, "r²SCAN+rVV10": -0.16, "optB88-vdW": -0.21, "RPBE": 1.88, "range": "2.09 eV, 360% of their mean size (0.14 eV without RPBE)", "signs": "differ, but only by RPBE's"}, "clean": {"rev-vdW-DF2": -0.57, "r²SCAN+rVV10": -0.63, "optB88-vdW": -0.56, "RPBE": 1.54}}, "rise_of_the_top_from_the_clean_face_eV": {"rev-vdW-DF2": 0.49, "r²SCAN+rVV10": 0.46, "optB88-vdW": 0.36, "RPBE": 0.34, "range": "0.15 eV, 36% of their mean size (0.13 eV without RPBE)", "signs": "agree"}, "entrance": "PET-MAD pressed the molecule through the layer onto the slab and lifted it off in several ways, and DFT relaxed only the highest point of the lowest one or two, with the height of its centre held and springs that keep its bonds from stretching far, which can raise it. A point whose layer then moved by over 0.8 Å is passed over, so the easiest way in may be lower. It lay 3.3 Å from the slab, and at -0.45 eV against the free molecule in rev-vdW-DF2. So no clear barrier over the gas was seen, but the potential may hide one further in. The layer moved by up to 0.3 Å in that relaxation, so a point further in may lie higher.", "rates": {"about": "By transition-state theory, at kT/h over the highest in free energy of the top and the two sides, with no tunnelling, diffusion or count of equivalent paths. Where two fragments meet, a constant is per site, and is to be multiplied by both coverages. The adsorbate's atoms vibrate harmonically on a rigid slab, with imaginary modes and those under 50 cm⁻¹ raised to that, which understates the entropy of what is loosely bound. They leave out the layer's own vibrations and the entropy of its arrangements. The products apart have no energy here, so no rise to them is counted.", "°C": [200, 300, 400], "forward": {"rev-vdW-DF2_zero_point_change_to_the_top_eV": -0.15, "rev-vdW-DF2_prefactor_over_the_top_at_300_°C_per_s": "2.5e+12", "log10_rate_constant_per_s": {"rev-vdW-DF2": [0.5, 2.6, 4.1], "r²SCAN+rVV10": [-0.7, 1.7, 3.3], "optB88-vdW": [-0.1, 2.1, 3.7], "RPBE": [-0.7, 1.6, 3.3], "range": [1.2, 1.0, 0.8], "range_without_RPBE": [1.2, 0.9, 0.8]}}, "from_the_gas": {"about": "Of an ideal gas that is trapped at every collision, and then either leaves or takes this step, on 15 sites a nm². It assumes a free way to where the path begins, which may be a ready hole in the layer, so the real chance may be orders of magnitude lower.", "collisions_per_site_and_s_at_10_Pa": [5600.0, 5100.0, 4700.0], "log10_chance_per_collision_if_the_way_in_is_free": {"rev-vdW-DF2": [-6.1, -6.3, -6.3], "r²SCAN+rVV10": [-5.1, -5.5, -5.7], "optB88-vdW": [-4.7, -5.1, -5.3], "RPBE": [-26.9, -23.4, -21.0], "range": [22.2, 18.3, 15.7], "range_without_RPBE": [1.4, 1.2, 1.0]}}}, "in_rev-vdW-DF2": {"apart": {"Ti(N(CH3)2)2Cl2*": "Ti to 2 Al; N to 1 Al; Cl to 1 Al", "H*": "H to 2 Al"}, "along_the_path": {"before": {"eV_against_the_top_on_the_structures_mesh": -0.87, "parting_C11–H12_Å": 1.1, "bonded": "Ti to 1 Al; N to 1 Al; Cl to 1 Al"}, "top": {"eV_against_the_top_on_the_structures_mesh": 0.0, "parting_C11–H12_Å": 1.81, "bonded": "Ti to 1 Al; N to 1 Al; H to 1 Al; Cl to 1 Al"}, "after": {"eV_against_the_top_on_the_structures_mesh": -0.05, "parting_C11–H12_Å": 2.29, "bonded": "Ti to 1 Al; N to 1 Al; H to 1 Al; Cl to 1 Al"}}, "at_the_top": {"bonds_to_the_slab_Å": {"Ti1–Al(s)": [2.8], "N6–Al(s)": [1.99], "H12–Al(s)": [1.88], "Cl21–Al(s)": [2.32]}, "own_bonds_Å": {"Ti1–N6": 2.2, "C2–N6": 1.49, "N6–C7": 1.49, "Ti1–C11": 2.23, "Ti1–H12": 1.78, "Ti1–N15": 1.88, "C11–N15": 1.38, "N15–C16": 1.45, "Ti1–Cl20": 2.29, "Ti1–Cl21": 2.56}, "bader_charge_e": -1.38, "bader_charges_e": {"Ti1": 1.71, "C2": 0.29, "N6": -1.31, "C7": 0.28, "C11": 0.24, "N15": -1.13, "C16": 0.36, "Cl20": -0.64, "Cl21": -0.76}, "work_function_eV": {"the_layer_alone": 4.11, "with_it": 4.01}, "wavenumbers_cm-1": "391i 38 45 65 65 87 103 115 127 170 185 194 194 219 223 233 248 261 280 294 323 352 358 465 479 487 563 628 870 886 928 966 996 1056 1074 1080 1090 1132 1172 1192 1270 1386 1392 1412 1418 1425 1428 1433 1438 1448 1457 1599 2881 2893 2911 2940 2945 2955 2976 3010 3012 3019 3030", "to_the_nearest_spectators_Å": ["H3–H(l) 2.12", "H8–H(l) 2.13", "H12–H(l) 2.27"], "structure_Å": "Ti1 0.00 0.00 2.59; C2 2.82 1.25 2.97; H3 3.91 1.21 2.83; H4 2.59 1.12 4.04; H5 2.48 2.25 2.65; N6 2.15 0.18 2.17; C7 2.80 -1.10 2.56; H8 2.35 -1.94 2.03; H9 3.89 -1.06 2.34; H10 2.69 -1.27 3.65; C11 -0.25 2.20 2.87; H12 -0.26 1.24 1.34; H13 0.58 2.86 2.58; H14 -1.25 2.66 2.76; N15 -0.06 1.32 3.92; C16 -0.73 1.43 5.20; H17 -0.68 0.47 5.73; H18 -1.80 1.70 5.06; H19 -0.26 2.21 5.82; Cl20 -0.26 -2.14 3.35; Cl21 -2.54 0.19 2.35; Al(s) -0.25 0.16 -0.20; Al(s) 2.39 0.55 0.23; Al(s) -3.03 0.42 0.09; H(l) 4.08 0.87 0.75; H(l) 1.33 -3.41 0.88; H(l) -0.24 2.77 -0.34"}}, "notes": ["In RPBE the reactant lies above the free molecule at this structure, so barriers and rates from that state mean little there."], "run_times": ["a search for a fragment's layers with the learned potential PET-MAD (117 atoms): 3,284 s on 16 vCPUs (AMD EPYC).", "anneals by molecular dynamics, and relaxations with a learned potential, and not DFT (108 atoms): 107 s on one shared H100.", "relaxations with a learned potential, and not DFT (108 atoms): 2 s on one shared H100.", "rev-vdW-DF2 relaxation of a slab in our DFT code, 5 runs (108 atoms): 65 to 95 s each on 16 vCPUs (AMD EPYC, Intel Xeon).", "rev-vdW-DF2 single point on a slab in our DFT code, with a search for lower electronic states, 4 runs (108 to 129 atoms): 59 to 300 s each on 16 vCPUs (AMD EPYC, Intel Xeon).", "a search for a fragment's poses with the learned potential PET-MAD (105 atoms): 1,803 s on 16 vCPUs (Intel Xeon).", "a search for a step's saddles with the learned potential PET-MAD, 3 runs (105 to 129 atoms): 1,173 to 3,372 s each on 16 vCPUs (AMD EPYC, Intel Xeon).", "a search for a fragment's poses among spectators with the learned potential PET-MAD (129 atoms): 1,582 s on 16 vCPUs (Intel Xeon).", "rev-vdW-DF2 search for a saddle and its ends in our DFT code, with the learned potential PET-MAD choosing the steps, 3 runs (129 atoms): 841 to 4,123 s each on 16 vCPUs (Intel Xeon).", "r²SCAN+rVV10 single point on a slab in our DFT code, with a search for lower electronic states, 2 runs (108 to 129 atoms): 124 to 169 s each on 16 vCPUs (AMD EPYC).", "optB88-vdW single point on a slab in our DFT code, with a search for lower electronic states, 2 runs (108 to 129 atoms): 44 to 68 s each on 16 vCPUs (AMD EPYC).", "RPBE single point on a slab in our DFT code, with a search for lower electronic states, 2 runs (108 to 129 atoms): 29 to 44 s each on 16 vCPUs (AMD EPYC).", "rev-vdW-DF2 force constants of an adsorbate by finite differences in our DFT code, 4 runs (129 atoms): 417 to 1,432 s each on 16 vCPUs (AMD EPYC, Intel Xeon)."]}